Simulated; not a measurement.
{"formula": "FrAuPo2", "space_group": "P4/mbm", "property": "effective masses", "method": {"name": "r²SCAN+rVV10 without spin–orbit coupling or phonons, as the bare bands' conductivity masses, averaged over each edge's carriers at 300 K", "program": "The DFT code and BoltzTraP2 26.3.1", "known_error": "In our tests on two lead chalcogenides, of whose gaps spin–orbit coupling takes much, masses without it were about four times the measured ones or more."}, "notes": ["A carrier's mass is the harmonic mean over directions.", "The distance to the next band is the least at one k-point, among the states within 0.1 eV of the edge.", "Spin–orbit coupling splits a degenerate valence top, and can make the holes' density-of-states mass lighter.", "Coordinates of k are in the reciprocal axes of the conventional cell.", "The remaining notes are on the crystal's structure and ground state.", "Nearly all the compounds of Fr and Po from which the hull is built are copies of like elements' compounds, so a missing competing phase is likelier than usual.", "The ground state's two gaps alone don't show whether spin–orbit coupling has inverted the bands.", "Without spin–orbit coupling, the gap in r²SCAN+rVV10 of a compound of Pb, Bi or Po can be far wider than the real one, as it is in PbTe and Bi₂Te₃.", "With spin–orbit coupling a gap in r²SCAN+rVV10 is usually too narrow, unless the bands are inverted, so it needn't be nearer the real one than the gap without."], "caution": "Some of these results are doubtful; see the notes after them.", "structure": {"cell": {"a": 8.892, "c": 4.172}, "sites": [["Fr", "2a", 0, 0, 0], ["Au", "2d", 0, 0.5, 0], ["Po", "4h", 0.1442, 0.6442, 0.5]], "relaxed_in": "r²SCAN+rVV10", "starting_structure": "a guess, made by putting other elements into another crystal's structure, with its cell estimated from like compounds, by learned potentials and a fit to DFT's volumes"}, "values": {"electron_mass_mₑ": 0.51, "electron_masses_by_direction_mₑ": {"in the ab plane": 1.8, "along c": 0.21}, "electron_density_of_states_mass_mₑ": 3.0, "effective_density_of_conduction_states_at_300_K_per_cm3": 1.3e+20, "conduction_bottom_at": "near k = (0.43, 0.43, 0.21)", "distance_to_the_next_conduction_band_eV": 0.0, "hole_mass_mₑ": 1.0, "hole_masses_by_direction_mₑ": {"in the ab plane": 0.9, "along c": 1.4}, "hole_density_of_states_mass_mₑ": 3.3, "effective_density_of_valence_states_at_300_K_per_cm3": 1.5e+20, "valence_top_at": "Γ", "distance_to_the_next_valence_band_eV": 0.0}, "ground_state": {"method": "r²SCAN+rVV10", "program": "dft", "energy_above_hull_meV_per_atom": 49, "magnetic_order": "none"}, "notes_on_the_results": {"notes": ["Spin–orbit coupling, which is left out, takes much of HSE06's gap, so the real masses may be far from these, and even several times lighter.", "Two bands meet at the valence top, to within 5 meV."]}, "run_times": {"this_property": ["r²SCAN+rVV10 single point with band energies, 2 runs (8 atoms, 72 k-points): 27 s (bands at 27 k-points) and 33 s (bands at 2 k-points) on 4 vCPUs (Intel Xeon).", "r²SCAN+rVV10 single point with band energies, 5 runs (8 atoms, 72 k-points): from 37 s (bands at 152 k-points) to 74 s (bands at 248 k-points) on 16 vCPUs (Intel Xeon), summing to 4.4 min.", "BoltzTraP2, band interpolation and Boltzmann transport (8 atoms, 6 bands, 638 irreducible k-points): 11 s on 4 vCPUs (Intel Xeon).", "Together these used 75 vCPU-minutes."]}}